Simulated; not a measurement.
{"material": "amorphous Be₀.₈La₀.₂O₁.₁ on GaN", "family": "amorphous insulators on GaN and silicon carbide", "design": {"channel": "GaN", "host": "Be", "guest": "La", "share": 0.2, "nitrogen": 0}, "what": "one periodic stack of amorphous Be₀.₈La₀.₂O₁.₁ and GaN(0001), with two interfaces", "formula": "Be56Ga120La14H18N120O86", "method": "Quenched from the melt with the learned potential PET-MAD, and partly relaxed in r²SCAN with the channel's inner planes held. The barriers use this stack's line-up, HSE06 edges for the channel, and dielectric-dependent PBE0 edges for the vibrating glass. The channel is two mirrored halves, whose backs are capped with hydrogen and face each other across a gap.", "check_against_measurements": {"summary": "Barriers for holes were compared with 18 photoemission values from three groups, mostly of simple oxides on GaN. A change of insulator within one group's values was 0.63 eV off, against 1.03 eV for predicting no change, but among the metal oxides alone it was hardly better than predicting no change. Barriers for electrons failed the same check (1.6 eV off, no better than no change), and oxynitrides, the interface's own dipole and the other properties are unchecked.", "properties": {"barrier for holes": {"bar": "missed, with an error in a change of 0.63 eV, where 0.5 was allowed and predicting no change gives 1.03", "least_change_taken_as_resolved": "0.65 eV"}}, "failed": {"barrier for electrons": "an error in a change of 1.63 eV, against a bar of 0.50 and 1.60 for predicting no change"}}, "known_limit": "Against 12 measured cases on GaN and SiC, ten of this method's conduction edges were within about 0.8 eV, as often high as low. MgO's was about 3 eV too low, and that of an oxide of Al and Ti 1.5 eV too high. So a change in the barrier for electrons between insulators was no better than predicting none.", "caveats": ["By our own rule, a cell is partly crystallised if its cations' strongest Bragg peak is over half a perfect crystal's. Glassy ones have 0.15 to 0.4 of it, and some lie between.", "The hybrid's gaps of these glasses can miss those of real films by about 2 eV either way. Silica's is 9.9 eV against a measured 8.9 (Afanas'ev and Stesmans, 2000), and MgO's barriers on GaN are 2.3 eV for holes and 0.1 for electrons, against a measured 1.2 and 2.8 (Supardan and colleagues, 2019)."], "quench_ps": 14.1, "partly_crystallised": false, "strongest_bragg_peak_of_the_cations": 0.122, "barriers_ev": {"electrons": 2.836, "holes": 1.063}, "r2scan_gap_at_one_k_point_ev": 2.209, "largest_force_left_ev_angstrom": 0.082, "structure_from_learned_potential": {"lattice_angstrom": [[9.567, 5.524, 0.0], [-9.567, 5.524, 0.0], [0.0, 0.0, 46.81]], "sites_fractional": [["Ga", 0.0042, 0.4985, 0.6009], ["Ga", 0.1622, 0.8281, 0.5988], ["Ga", 0.9996, 0.9939, 0.5976], ["Ga", 0.1703, 0.3334, 0.5995], ["Ga", 0.3391, 0.6636, 0.6007], ["Ga", 0.3365, 0.1637, 0.5992], ["Ga", 0.4989, 0.4968, 0.5978], ["Ga", 0.6688, 0.8317, 0.5978], ["Ga", 0.4948, 0.9883, 0.5969], ["Ga", 0.6676, 0.3368, 0.5985], ["Ga", 0.8332, 0.6652, 0.5984], ["Ga", 0.8362, 0.163, 0.6004], ["N", 0.1723, 0.6648, 0.5868], ["N", 0.3301, 0.9951, 0.5853], ["N", 0.1679, 0.1644, 0.5868], ["N", 0.3335, 0.4979, 0.5849], ["N", 0.5018, 0.8263, 0.5841], ["N", 0.5004, 0.3313, 0.5843], ["N", 0.6666, 0.6637, 0.5853], ["N", 0.8338, 0.998, 0.5847], ["N", 0.6663, 0.1648, 0.5878], ["N", 0.8382, 0.5002, 0.5861], ["N", 0.9977, 0.8282, 0.5839], ["N", 0.0006, 0.3294, 0.5861], ["Ga", 0.1677, 0.6662, 0.5446], ["Ga", 0.3323, 0.9993, 0.5437], ["Ga", 0.1671, 0.1669, 0.5442], ["Ga", 0.3333, 0.5003, 0.5437], ["Ga", 0.4998, 0.8315, 0.5432], ["Ga", 0.5, 0.3331, 0.5433], ["Ga", 0.6668, 0.6664, 0.5436], ["Ga", 0.8332, 0.0, 0.5435], ["Ga", 0.6673, 0.1668, 0.5445], ["Ga", 0.8347, 0.5004, 0.5441], ["Ga", 0.9998, 0.8326, 0.5431], ["Ga", 0.0, 0.3329, 0.5444], ["N", 0.0, 0.5, 0.5302], ["N", 0.1667, 0.8333, 0.5302], ["N", 0.0, 0.0, 0.5302], ["N", 0.1667, 0.3333, 0.5302], ["N", 0.3333, 0.6667, 0.5302], ["N", 0.3333, 0.1667, 0.5302], ["N", 0.5, 0.5, 0.5302], ["N", 0.6667, 0.8333, 0.5302], ["N", 0.5, 0.0, 0.5302], ["N", 0.6667, 0.3333, 0.5302], ["N", 0.8333, 0.6667, 0.5302], ["N", 0.8333, 0.1667, 0.5302], ["Ga", 0.0, 0.5, 0.4884], ["Ga", 0.1667, 0.8333, 0.4884], ["Ga", 0.0, 0.0, 0.4884], ["Ga", 0.1667, 0.3333, 0.4884], ["Ga", 0.3333, 0.6667, 0.4884], ["Ga", 0.3333, 0.1667, 0.4884], ["Ga", 0.5, 0.5, 0.4884], ["Ga", 0.6667, 0.8333, 0.4884], ["Ga", 0.5, 0.0, 0.4884], ["Ga", 0.6667, 0.3333, 0.4884], ["Ga", 0.8333, 0.6667, 0.4884], ["Ga", 0.8333, 0.1667, 0.4884], ["N", 0.1667, 0.6667, 0.4747], ["N", 0.3333, 1.0, 0.4747], ["N", 0.1667, 0.1667, 0.4747], ["N", 0.3333, 0.5, 0.4747], ["N", 0.5, 0.8333, 0.4747], ["N", 0.5, 0.3333, 0.4747], ["N", 0.6667, 0.6667, 0.4747], ["N", 0.8333, 1.0, 0.4747], ["N", 0.6667, 0.1667, 0.4747], ["N", 0.8333, 0.5, 0.4747], ["N", 0.0, 0.8333, 0.4747], ["N", 1.0, 0.3333, 0.4747], ["Ga", 0.1667, 0.6667, 0.4329], ["Ga", 0.3333, 1.0, 0.4329], ["Ga", 0.1667, 0.1667, 0.4329], ["Ga", 0.3333, 0.5, 0.4329], ["Ga", 0.5, 0.8333, 0.4329], ["Ga", 0.5, 0.3333, 0.4329], ["Ga", 0.6667, 0.6667, 0.4329], ["Ga", 0.8333, 1.0, 0.4329], ["Ga", 0.6667, 0.1667, 0.4329], ["Ga", 0.8333, 0.5, 0.4329], ["Ga", 0.0, 0.8333, 0.4329], ["Ga", 1.0, 0.3333, 0.4329], ["N", 0.0, 0.5, 0.4193], ["N", 0.1667, 0.8333, 0.4193], ["N", 0.0, 0.0, 0.4193], ["N", 0.1667, 0.3333, 0.4193], ["N", 0.3333, 0.6667, 0.4193], ["N", 0.3333, 0.1667, 0.4193], ["N", 0.5, 0.5, 0.4193], ["N", 0.6667, 0.8333, 0.4193], ["N", 0.5, 0.0, 0.4193], ["N", 0.6667, 0.3333, 0.4193], ["N", 0.8333, 0.6667, 0.4193], ["N", 0.8333, 0.1667, 0.4193], ["Ga", 0.0, 0.5, 0.3775], ["Ga", 0.1667, 0.8333, 0.3775], ["Ga", 0.0, 0.0, 0.3775], ["Ga", 0.1667, 0.3333, 0.3775], ["Ga", 0.3333, 0.6667, 0.3775], ["Ga", 0.3333, 0.1667, 0.3775], ["Ga", 0.5, 0.5, 0.3775], ["Ga", 0.6667, 0.8333, 0.3775], ["Ga", 0.5, 0.0, 0.3775], ["Ga", 0.6667, 0.3333, 0.3775], ["Ga", 0.8333, 0.6667, 0.3775], ["Ga", 0.8333, 0.1667, 0.3775], ["N", 0.1667, 0.6667, 0.3638], ["N", 0.3333, 1.0, 0.3638], ["N", 0.1667, 0.1667, 0.3638], ["N", 0.3333, 0.5, 0.3638], ["N", 0.5, 0.8333, 0.3638], ["N", 0.5, 0.3333, 0.3638], ["N", 0.6667, 0.6667, 0.3638], ["N", 0.8333, 1.0, 0.3638], ["N", 0.6667, 0.1667, 0.3638], ["N", 0.8333, 0.5, 0.3638], ["N", 0.0, 0.8333, 0.3638], ["N", 1.0, 0.3333, 0.3638], ["H", 0.3333, 1.0, 0.342], ["H", 0.1667, 0.1667, 0.342], ["H", 0.3333, 0.5, 0.342], ["H", 0.5, 0.8333, 0.342], ["H", 0.6667, 0.6667, 0.342], ["H", 0.6667, 0.1667, 0.342], ["H", 0.8333, 0.5, 0.342], ["H", 0.0, 0.8333, 0.342], ["H", 1.0, 0.3333, 0.342], ["Ga", 0.0065, 0.5017, 0.9969], ["Ga", 0.1696, 0.8347, 0.0001], ["Ga", 0.001, 0.9993, 0.0083], ["Ga", 0.1673, 0.3334, 0.0026], ["Ga", 0.3388, 0.6676, 0.001], ["Ga", 0.3347, 0.1677, 0.999], ["Ga", 0.4988, 0.4983, 0.9999], ["Ga", 0.6643, 0.8322, 0.0003], ["Ga", 0.503, 0.9996, 0.0004], ["Ga", 0.6669, 0.3314, 0.996], ["Ga", 0.827, 0.6701, 0.0024], ["Ga", 0.8407, 0.1727, 0.9995], ["N", 0.1694, 0.6671, 0.0128], ["N", 0.3361, 0.0024, 0.013], ["N", 0.1683, 0.1657, 0.015], ["N", 0.3336, 0.4986, 0.0147], ["N", 0.5025, 0.8353, 0.0152], ["N", 0.5025, 0.3327, 0.0127], ["N", 0.6606, 0.6659, 0.0151], ["N", 0.8336, 0.0008, 0.0134], ["N", 0.6708, 0.1684, 0.0126], ["N", 0.836, 0.5023, 0.0107], ["N", 0.0011, 0.8322, 0.015], ["N", 0.0023, 0.3381, 0.0144], ["Ga", 0.1666, 0.6657, 0.0549], ["Ga", 0.3341, 0.0007, 0.0551], ["Ga", 0.1692, 0.1684, 0.0568], ["Ga", 0.3343, 0.5006, 0.0559], ["Ga", 0.5001, 0.8337, 0.056], ["Ga", 0.5012, 0.3335, 0.0546], ["Ga", 0.6649, 0.6663, 0.0561], ["Ga", 0.8312, 0.0002, 0.0562], ["Ga", 0.667, 0.1675, 0.0547], ["Ga", 0.8336, 0.4988, 0.0541], ["Ga", 0.0006, 0.8316, 0.0569], ["Ga", 0.0001, 0.3346, 0.0556], ["N", 0.0, 0.5, 0.0692], ["N", 0.1667, 0.8333, 0.0692], ["N", 0.0, 0.0, 0.0692], ["N", 0.1667, 0.3333, 0.0692], ["N", 0.3333, 0.6667, 0.0692], ["N", 0.3333, 0.1667, 0.0692], ["N", 0.5, 0.5, 0.0692], ["N", 0.6667, 0.8333, 0.0692], ["N", 0.5, 0.0, 0.0692], ["N", 0.6667, 0.3333, 0.0692], ["N", 0.8333, 0.6667, 0.0692], ["N", 0.8333, 0.1667, 0.0692], ["Ga", 0.0, 0.5, 0.111], ["Ga", 0.1667, 0.8333, 0.111], ["Ga", 0.0, 0.0, 0.111], ["Ga", 0.1667, 0.3333, 0.111], ["Ga", 0.3333, 0.6667, 0.111], ["Ga", 0.3333, 0.1667, 0.111], ["Ga", 0.5, 0.5, 0.111], ["Ga", 0.6667, 0.8333, 0.111], ["Ga", 0.5, 0.0, 0.111], ["Ga", 0.6667, 0.3333, 0.111], ["Ga", 0.8333, 0.6667, 0.111], ["Ga", 0.8333, 0.1667, 0.111], ["N", 0.1667, 0.6667, 0.1246], ["N", 0.3333, 1.0, 0.1246], ["N", 0.1667, 0.1667, 0.1246], ["N", 0.3333, 0.5, 0.1246], ["N", 0.5, 0.8333, 0.1246], ["N", 0.5, 0.3333, 0.1246], ["N", 0.6667, 0.6667, 0.1246], ["N", 0.8333, 1.0, 0.1246], ["N", 0.6667, 0.1667, 0.1246], ["N", 0.8333, 0.5, 0.1246], ["N", 0.0, 0.8333, 0.1246], ["N", 1.0, 0.3333, 0.1246], ["Ga", 0.1667, 0.6667, 0.1664], ["Ga", 0.3333, 1.0, 0.1664], ["Ga", 0.1667, 0.1667, 0.1664], ["Ga", 0.3333, 0.5, 0.1664], ["Ga", 0.5, 0.8333, 0.1664], ["Ga", 0.5, 0.3333, 0.1664], ["Ga", 0.6667, 0.6667, 0.1664], ["Ga", 0.8333, 1.0, 0.1664], ["Ga", 0.6667, 0.1667, 0.1664], ["Ga", 0.8333, 0.5, 0.1664], ["Ga", 0.0, 0.8333, 0.1664], ["Ga", 1.0, 0.3333, 0.1664], ["N", 0.0, 0.5, 0.1801], ["N", 0.1667, 0.8333, 0.1801], ["N", 0.0, 0.0, 0.1801], ["N", 0.1667, 0.3333, 0.1801], ["N", 0.3333, 0.6667, 0.1801], ["N", 0.3333, 0.1667, 0.1801], ["N", 0.5, 0.5, 0.1801], ["N", 0.6667, 0.8333, 0.1801], ["N", 0.5, 0.0, 0.1801], ["N", 0.6667, 0.3333, 0.1801], ["N", 0.8333, 0.6667, 0.1801], ["N", 0.8333, 0.1667, 0.1801], ["Ga", 0.0, 0.5, 0.2219], ["Ga", 0.1667, 0.8333, 0.2219], ["Ga", 0.0, 0.0, 0.2219], ["Ga", 0.1667, 0.3333, 0.2219], ["Ga", 0.3333, 0.6667, 0.2219], ["Ga", 0.3333, 0.1667, 0.2219], ["Ga", 0.5, 0.5, 0.2219], ["Ga", 0.6667, 0.8333, 0.2219], ["Ga", 0.5, 0.0, 0.2219], ["Ga", 0.6667, 0.3333, 0.2219], ["Ga", 0.8333, 0.6667, 0.2219], ["Ga", 0.8333, 0.1667, 0.2219], ["N", 0.1667, 0.6667, 0.2356], ["N", 0.3333, 1.0, 0.2356], ["N", 0.1667, 0.1667, 0.2356], ["N", 0.3333, 0.5, 0.2356], ["N", 0.5, 0.8333, 0.2356], ["N", 0.5, 0.3333, 0.2356], ["N", 0.6667, 0.6667, 0.2356], ["N", 0.8333, 1.0, 0.2356], ["N", 0.6667, 0.1667, 0.2356], ["N", 0.8333, 0.5, 0.2356], ["N", 0.0, 0.8333, 0.2356], ["N", 1.0, 0.3333, 0.2356], ["H", 0.3333, 1.0, 0.2574], ["H", 0.1667, 0.1667, 0.2574], ["H", 0.3333, 0.5, 0.2574], ["H", 0.5, 0.8333, 0.2574], ["H", 0.6667, 0.6667, 0.2574], ["H", 0.6667, 0.1667, 0.2574], ["H", 0.8333, 0.5, 0.2574], ["H", 0.0, 0.8333, 0.2574], ["H", 1.0, 0.3333, 0.2574], ["O", 0.1276, 0.4095, 0.755], ["Be", 0.5154, 0.1928, 0.7928], ["O", 0.7831, 0.1743, 0.8323], ["Be", 0.026, 0.8916, 0.8814], ["Be", 0.0258, 0.331, 0.95], ["O", 0.2045, 0.1061, 0.7549], ["O", 0.6785, 0.8338, 0.639], ["Be", 0.2157, 0.2309, 0.9486], ["Be", 0.7642, 0.5096, 0.654], ["La", 0.585, 0.1567, 0.8554], ["O", 0.1079, 0.5775, 0.7006], ["Be", 0.0941, 0.9971, 0.7749], ["Be", 0.8228, 0.0502, 0.8234], ["O", 0.8986, 0.3582, 0.7854], ["Be", 0.1234, 0.6906, 0.8863], ["La", 0.6933, 0.89, 0.7082], ["O", 0.7534, 0.1368, 0.6914], ["O", 0.4711, 0.3091, 0.6806], ["O", 0.5755, 0.4778, 0.719], ["O", 0.3322, 0.4442, 0.6837], ["O", 0.0271, 0.5995, 0.7591], ["La", 0.9837, 0.3146, 0.8619], ["Be", 0.0705, 0.3983, 0.6505], ["Be", 0.7639, 0.2433, 0.7128], ["O", 0.7734, 0.0509, 0.7893], ["O", 0.9823, 0.5409, 0.8959], ["O", 0.9737, 0.8557, 0.8501], ["Be", 0.8413, 0.7581, 0.7576], ["Be", 0.9635, 0.9664, 0.8281], ["Be", 0.0942, 0.776, 0.7597], ["O", 0.2822, 0.6871, 0.7435], ["Be", 0.7311, 0.6462, 0.8937], ["O", 0.3871, 0.6781, 0.9631], ["O", 0.3376, 0.7106, 0.8194], ["O", 0.7689, 0.4598, 0.8133], ["Be", 0.1425, 0.1617, 0.8321], ["O", 0.1335, 0.8038, 0.7246], ["O", 0.1039, 0.0338, 0.808], ["O", 0.4049, 0.5531, 0.7636], ["Be", 0.0268, 0.4626, 0.7671], ["O", 0.9789, 0.1165, 0.8371], ["O", 0.2514, 0.3153, 0.8242], ["O", 0.4281, 0.6837, 0.8742], ["O", 0.6577, 0.3688, 0.6377], ["O", 0.7906, 0.8804, 0.8247], ["Be", 0.8223, 0.4494, 0.8933], ["La", 0.226, 0.912, 0.8232], ["O", 0.4935, 0.2731, 0.769], ["Be", 0.6947, 0.5397, 0.8057], ["O", 0.001, 0.8392, 0.7698], ["Be", 0.1876, 0.6247, 0.8325], ["La", 0.3578, 0.0615, 0.736], ["O", 0.5053, 0.9704, 0.9616], ["O", 0.0157, 0.8624, 0.6821], ["Be", 0.7374, 0.7698, 0.9465], ["Be", 0.5682, 0.5341, 0.8498], ["O", 0.8153, 0.7155, 0.965], ["Be", 0.8329, 0.93, 0.9007], ["Be", 0.3629, 0.6805, 0.9063], ["O", 0.3563, 0.5293, 0.9167], ["Be", 0.9934, 0.7859, 0.7109], ["O", 0.5584, 0.5264, 0.8176], ["O", 0.0376, 0.5016, 0.8295], ["O", 0.6519, 0.3107, 0.9571], ["Be", 0.8103, 0.7845, 0.8457], ["Be", 0.3813, 0.5253, 0.8807], ["O", 0.2136, 0.1533, 0.863], ["O", 0.0095, 0.483, 0.6394], ["O", 0.4558, 0.4354, 0.8709], ["O", 0.4833, 0.8343, 0.9174], ["O", 0.6792, 0.6995, 0.6845], ["O", 0.1515, 0.8319, 0.9614], ["Be", 0.2991, 0.3263, 0.8567], ["Be", 0.4975, 0.3469, 0.6466], ["O", 0.754, 0.4951, 0.6859], ["La", 0.5761, 0.7232, 0.7905], ["Be", 0.9898, 0.2763, 0.7419], ["O", 0.0207, 0.4908, 0.9566], ["O", 0.7376, 0.5177, 0.905], ["Be", 0.6225, 0.0237, 0.7796], ["O", 0.2234, 0.2432, 0.9158], ["Be", 0.9045, 0.4558, 0.8111], ["Be", 0.4017, 0.5596, 0.9483], ["Be", 0.3168, 0.1534, 0.6702], ["O", 0.3789, 0.6616, 0.6405], ["O", 0.8156, 0.6649, 0.6397], ["O", 0.1161, 0.8109, 0.6367], ["Be", 0.3828, 0.7668, 0.852], ["Be", 0.7025, 0.711, 0.6529], ["Be", 0.5044, 0.8186, 0.6504], ["La", 0.7519, 0.4467, 0.754], ["O", 0.6339, 0.163, 0.7861], ["O", 0.062, 0.3648, 0.9167], ["Be", 0.0354, 0.0157, 0.6764], ["O", 0.381, 0.1875, 0.6372], ["O", 0.4918, 0.9253, 0.8624], ["O", 0.8482, 0.6942, 0.726], ["Be", 0.083, 0.5164, 0.9195], ["La", 0.5016, 0.3412, 0.9245], ["Be", 0.612, 0.3752, 0.7], ["Be", 0.135, 0.6542, 0.7304], ["Be", 0.1901, 0.3062, 0.6737], ["Be", 0.512, 0.8287, 0.9508], ["O", 0.7296, 0.98, 0.8939], ["Be", 0.2772, 0.5505, 0.7509], ["O", 0.1781, 0.1575, 0.6766], ["O", 0.4859, 0.4957, 0.9606], ["O", 0.2143, 0.6687, 0.9123], ["La", 0.9544, 0.6699, 0.9368], ["O", 0.7733, 0.7728, 0.914], ["O", 0.6617, 0.8406, 0.9603], ["Be", 0.7211, 0.607, 0.7036], ["O", 0.7646, 0.855, 0.756], ["O", 0.9961, 0.9996, 0.8975], ["Be", 0.1417, 0.1325, 0.892], ["O", 0.9648, 0.9497, 0.6359], ["O", 0.5112, 0.8926, 0.7665], ["O", 0.4238, 0.122, 0.8193], ["O", 0.4727, 0.9345, 0.6346], ["O", 0.8784, 0.2008, 0.9609], ["Be", 0.8435, 0.9821, 0.6465], ["La", 0.238, 0.7806, 0.6741], ["O", 0.6306, 0.2548, 0.7165], ["O", 0.4871, 0.4839, 0.6375], ["O", 0.1548, 0.314, 0.9636], ["O", 0.2549, 0.8689, 0.775], ["Be", 0.0189, 0.4222, 0.7009], ["O", 0.206, 0.7302, 0.8574], ["La", 0.3222, 0.3311, 0.7795], ["La", 0.7001, 0.1404, 0.9289], ["La", 0.5672, 0.1221, 0.665], ["O", 0.8935, 0.02, 0.6797], ["Be", 0.988, 0.8231, 0.6492], ["Be", 0.2084, 0.379, 0.9076], ["O", 0.1941, 0.3773, 0.6389], ["Be", 0.3491, 0.8051, 0.7655], ["O", 0.3449, 0.0344, 0.6858], ["O", 0.4983, 0.8624, 0.6827], ["O", 0.0957, 0.8201, 0.8976], ["O", 0.3082, 0.1734, 0.9603], ["La", 0.3199, 0.9258, 0.9255], ["Be", 0.7878, 0.2085, 0.7979], ["Be", 0.564, 0.8753, 0.8869], ["O", 0.4928, 0.1376, 0.9062], ["O", 0.8442, 0.1276, 0.6389], ["O", 0.927, 0.1229, 0.7431], ["O", 0.9077, 0.3453, 0.7258], ["Be", 0.8888, 0.1622, 0.674], ["O", 0.7049, 0.6583, 0.8623], ["O", 0.7737, 0.2969, 0.8874], ["Be", 0.4527, 0.4303, 0.6965], ["Be", 0.3614, 0.5072, 0.6512], ["Be", 0.8388, 0.0122, 0.7635], ["O", 0.2222, 0.4032, 0.8737], ["O", 0.0337, 0.3153, 0.68], ["O", 0.7348, 0.625, 0.7777]]}, "structure_after_r2scan": {"lattice_angstrom": [[9.567, 5.524, 0.0], [-9.567, 5.524, 0.0], [0.0, 0.0, 46.81]], "sites_fractional": [["Ga", 0.0027, 0.4983, 0.6009], ["Ga", 0.1612, 0.8282, 0.5993], ["Ga", 0.999, 0.9944, 0.5977], ["Ga", 0.169, 0.3339, 0.5996], ["Ga", 0.3386, 0.6639, 0.6007], ["Ga", 0.3353, 0.1636, 0.5993], ["Ga", 0.4972, 0.4964, 0.5979], ["Ga", 0.6683, 0.8321, 0.5981], ["Ga", 0.4941, 0.9886, 0.5972], ["Ga", 0.6667, 0.3373, 0.5988], ["Ga", 0.8321, 0.6654, 0.5989], ["Ga", 0.8358, 0.1635, 0.6005], ["N", 0.1712, 0.6649, 0.5869], ["N", 0.3294, 0.995, 0.5854], ["N", 0.1673, 0.165, 0.5868], ["N", 0.3326, 0.4981, 0.5848], ["N", 0.5016, 0.8268, 0.5842], ["N", 0.4995, 0.3313, 0.5843], ["N", 0.6656, 0.6637, 0.5855], ["N", 0.8334, 0.9984, 0.5847], ["N", 0.6659, 0.1654, 0.5878], ["N", 0.8369, 0.5008, 0.5861], ["N", 0.9969, 0.8281, 0.5841], ["N", 0.9999, 0.3298, 0.586], ["Ga", 0.1677, 0.6663, 0.5448], ["Ga", 0.3321, 0.9993, 0.5439], ["Ga", 0.1671, 0.1671, 0.5444], ["Ga", 0.333, 0.5003, 0.5438], ["Ga", 0.4998, 0.8315, 0.5433], ["Ga", 0.4999, 0.3331, 0.5435], ["Ga", 0.6666, 0.6664, 0.5438], ["Ga", 0.8332, 0.0001, 0.5436], ["Ga", 0.6672, 0.1669, 0.5447], ["Ga", 0.8346, 0.5006, 0.5443], ["Ga", 0.9996, 0.8324, 0.5433], ["Ga", 1.0, 0.3329, 0.5445], ["N", 0.0, 0.5, 0.5302], ["N", 0.1667, 0.8333, 0.5302], ["N", 0.0, 0.0, 0.5302], ["N", 0.1667, 0.3333, 0.5302], ["N", 0.3333, 0.6667, 0.5302], ["N", 0.3333, 0.1667, 0.5302], ["N", 0.5, 0.5, 0.5302], ["N", 0.6667, 0.8333, 0.5302], ["N", 0.5, 0.0, 0.5302], ["N", 0.6667, 0.3333, 0.5302], ["N", 0.8333, 0.6667, 0.5302], ["N", 0.8333, 0.1667, 0.5302], ["Ga", 0.0, 0.5, 0.4884], ["Ga", 0.1667, 0.8333, 0.4884], ["Ga", 0.0, 0.0, 0.4884], ["Ga", 0.1667, 0.3333, 0.4884], ["Ga", 0.3333, 0.6667, 0.4884], ["Ga", 0.3333, 0.1667, 0.4884], ["Ga", 0.5, 0.5, 0.4884], ["Ga", 0.6667, 0.8333, 0.4884], ["Ga", 0.5, 0.0, 0.4884], ["Ga", 0.6667, 0.3333, 0.4884], ["Ga", 0.8333, 0.6667, 0.4884], ["Ga", 0.8333, 0.1667, 0.4884], ["N", 0.1667, 0.6667, 0.4747], ["N", 0.3333, 1.0, 0.4747], ["N", 0.1667, 0.1667, 0.4747], ["N", 0.3333, 0.5, 0.4747], ["N", 0.5, 0.8333, 0.4747], ["N", 0.5, 0.3333, 0.4747], ["N", 0.6667, 0.6667, 0.4747], ["N", 0.8333, 1.0, 0.4747], ["N", 0.6667, 0.1667, 0.4747], ["N", 0.8333, 0.5, 0.4747], ["N", 0.0, 0.8333, 0.4747], ["N", 1.0, 0.3333, 0.4747], ["Ga", 0.1667, 0.6667, 0.4329], ["Ga", 0.3333, 1.0, 0.4329], ["Ga", 0.1667, 0.1667, 0.4329], ["Ga", 0.3333, 0.5, 0.4329], ["Ga", 0.5, 0.8333, 0.4329], ["Ga", 0.5, 0.3333, 0.4329], ["Ga", 0.6667, 0.6667, 0.4329], ["Ga", 0.8333, 1.0, 0.4329], ["Ga", 0.6667, 0.1667, 0.4329], ["Ga", 0.8333, 0.5, 0.4329], ["Ga", 0.0, 0.8333, 0.4329], ["Ga", 1.0, 0.3333, 0.4329], ["N", 0.0, 0.5, 0.4193], ["N", 0.1667, 0.8333, 0.4193], ["N", 0.0, 0.0, 0.4193], ["N", 0.1667, 0.3333, 0.4193], ["N", 0.3333, 0.6667, 0.4193], ["N", 0.3333, 0.1667, 0.4193], ["N", 0.5, 0.5, 0.4193], ["N", 0.6667, 0.8333, 0.4193], ["N", 0.5, 0.0, 0.4193], ["N", 0.6667, 0.3333, 0.4193], ["N", 0.8333, 0.6667, 0.4193], ["N", 0.8333, 0.1667, 0.4193], ["Ga", 0.0, 0.5, 0.3775], ["Ga", 0.1667, 0.8333, 0.3775], ["Ga", 0.0, 0.0, 0.3775], ["Ga", 0.1667, 0.3333, 0.3775], ["Ga", 0.3333, 0.6667, 0.3775], ["Ga", 0.3333, 0.1667, 0.3775], ["Ga", 0.5, 0.5, 0.3775], ["Ga", 0.6667, 0.8333, 0.3775], ["Ga", 0.5, 0.0, 0.3775], ["Ga", 0.6667, 0.3333, 0.3775], ["Ga", 0.8333, 0.6667, 0.3775], ["Ga", 0.8333, 0.1667, 0.3775], ["N", 0.1667, 0.6667, 0.3638], ["N", 0.3333, 1.0, 0.3638], ["N", 0.1667, 0.1667, 0.3638], ["N", 0.3333, 0.5, 0.3638], ["N", 0.5, 0.8333, 0.3638], ["N", 0.5, 0.3333, 0.3638], ["N", 0.6667, 0.6667, 0.3638], ["N", 0.8333, 1.0, 0.3638], ["N", 0.6667, 0.1667, 0.3638], ["N", 0.8333, 0.5, 0.3638], ["N", 0.0, 0.8333, 0.3638], ["N", 1.0, 0.3333, 0.3638], ["H", 0.3333, 1.0, 0.342], ["H", 0.1667, 0.1667, 0.342], ["H", 0.3333, 0.5, 0.342], ["H", 0.5, 0.8333, 0.342], ["H", 0.6667, 0.6667, 0.342], ["H", 0.6667, 0.1667, 0.342], ["H", 0.8333, 0.5, 0.342], ["H", 0.0, 0.8333, 0.342], ["H", 1.0, 0.3333, 0.342], ["Ga", 0.0055, 0.504, 0.9972], ["Ga", 0.169, 0.8368, 0.9999], ["Ga", 0.0007, 0.0007, 0.0077], ["Ga", 0.1663, 0.3358, 0.0027], ["Ga", 0.3383, 0.67, 0.0009], ["Ga", 0.3339, 0.1699, 0.9989], ["Ga", 0.4982, 0.5005, 0.9998], ["Ga", 0.6637, 0.8344, 0.0004], ["Ga", 0.5027, 0.0016, 0.0001], ["Ga", 0.6658, 0.3337, 0.9961], ["Ga", 0.8263, 0.6723, 0.0024], ["Ga", 0.84, 0.1749, 0.9995], ["N", 0.1692, 0.6694, 0.0129], ["N", 0.3356, 0.0044, 0.013], ["N", 0.1675, 0.1678, 0.015], ["N", 0.3333, 0.5009, 0.0147], ["N", 0.502, 0.8374, 0.0152], ["N", 0.5018, 0.335, 0.0129], ["N", 0.6599, 0.6679, 0.0152], ["N", 0.8334, 0.0028, 0.0134], ["N", 0.6702, 0.1705, 0.0127], ["N", 0.8352, 0.5044, 0.011], ["N", 0.0009, 0.834, 0.0151], ["N", 0.0017, 0.3403, 0.0147], ["Ga", 0.1667, 0.6661, 0.0548], ["Ga", 0.3342, 0.001, 0.0549], ["Ga", 0.169, 0.1684, 0.0567], ["Ga", 0.3342, 0.5008, 0.0558], ["Ga", 0.5, 0.8339, 0.0559], ["Ga", 0.5011, 0.3339, 0.0546], ["Ga", 0.6647, 0.6664, 0.056], ["Ga", 0.8312, 0.0005, 0.056], ["Ga", 0.6668, 0.1677, 0.0545], ["Ga", 0.8334, 0.4991, 0.054], ["Ga", 0.0005, 0.8319, 0.0567], ["Ga", 0.9999, 0.3349, 0.0556], ["N", 0.0, 0.5, 0.0692], ["N", 0.1667, 0.8333, 0.0692], ["N", 0.0, 0.0, 0.0692], ["N", 0.1667, 0.3333, 0.0692], ["N", 0.3333, 0.6667, 0.0692], ["N", 0.3333, 0.1667, 0.0692], ["N", 0.5, 0.5, 0.0692], ["N", 0.6667, 0.8333, 0.0692], ["N", 0.5, 0.0, 0.0692], ["N", 0.6667, 0.3333, 0.0692], ["N", 0.8333, 0.6667, 0.0692], ["N", 0.8333, 0.1667, 0.0692], ["Ga", 0.0, 0.5, 0.111], ["Ga", 0.1667, 0.8333, 0.111], ["Ga", 0.0, 0.0, 0.111], ["Ga", 0.1667, 0.3333, 0.111], ["Ga", 0.3333, 0.6667, 0.111], ["Ga", 0.3333, 0.1667, 0.111], ["Ga", 0.5, 0.5, 0.111], ["Ga", 0.6667, 0.8333, 0.111], ["Ga", 0.5, 0.0, 0.111], ["Ga", 0.6667, 0.3333, 0.111], ["Ga", 0.8333, 0.6667, 0.111], ["Ga", 0.8333, 0.1667, 0.111], ["N", 0.1667, 0.6667, 0.1246], ["N", 0.3333, 1.0, 0.1246], ["N", 0.1667, 0.1667, 0.1246], ["N", 0.3333, 0.5, 0.1246], ["N", 0.5, 0.8333, 0.1246], ["N", 0.5, 0.3333, 0.1246], ["N", 0.6667, 0.6667, 0.1246], ["N", 0.8333, 1.0, 0.1246], ["N", 0.6667, 0.1667, 0.1246], ["N", 0.8333, 0.5, 0.1246], ["N", 0.0, 0.8333, 0.1246], ["N", 1.0, 0.3333, 0.1246], ["Ga", 0.1667, 0.6667, 0.1664], ["Ga", 0.3333, 1.0, 0.1664], ["Ga", 0.1667, 0.1667, 0.1664], ["Ga", 0.3333, 0.5, 0.1664], ["Ga", 0.5, 0.8333, 0.1664], ["Ga", 0.5, 0.3333, 0.1664], ["Ga", 0.6667, 0.6667, 0.1664], ["Ga", 0.8333, 1.0, 0.1664], ["Ga", 0.6667, 0.1667, 0.1664], ["Ga", 0.8333, 0.5, 0.1664], ["Ga", 0.0, 0.8333, 0.1664], ["Ga", 1.0, 0.3333, 0.1664], ["N", 0.0, 0.5, 0.1801], ["N", 0.1667, 0.8333, 0.1801], ["N", 0.0, 0.0, 0.1801], ["N", 0.1667, 0.3333, 0.1801], ["N", 0.3333, 0.6667, 0.1801], ["N", 0.3333, 0.1667, 0.1801], ["N", 0.5, 0.5, 0.1801], ["N", 0.6667, 0.8333, 0.1801], ["N", 0.5, 0.0, 0.1801], ["N", 0.6667, 0.3333, 0.1801], ["N", 0.8333, 0.6667, 0.1801], ["N", 0.8333, 0.1667, 0.1801], ["Ga", 0.0, 0.5, 0.2219], ["Ga", 0.1667, 0.8333, 0.2219], ["Ga", 0.0, 0.0, 0.2219], ["Ga", 0.1667, 0.3333, 0.2219], ["Ga", 0.3333, 0.6667, 0.2219], ["Ga", 0.3333, 0.1667, 0.2219], ["Ga", 0.5, 0.5, 0.2219], ["Ga", 0.6667, 0.8333, 0.2219], ["Ga", 0.5, 0.0, 0.2219], ["Ga", 0.6667, 0.3333, 0.2219], ["Ga", 0.8333, 0.6667, 0.2219], ["Ga", 0.8333, 0.1667, 0.2219], ["N", 0.1667, 0.6667, 0.2356], ["N", 0.3333, 1.0, 0.2356], ["N", 0.1667, 0.1667, 0.2356], ["N", 0.3333, 0.5, 0.2356], ["N", 0.5, 0.8333, 0.2356], ["N", 0.5, 0.3333, 0.2356], ["N", 0.6667, 0.6667, 0.2356], ["N", 0.8333, 1.0, 0.2356], ["N", 0.6667, 0.1667, 0.2356], ["N", 0.8333, 0.5, 0.2356], ["N", 0.0, 0.8333, 0.2356], ["N", 1.0, 0.3333, 0.2356], ["H", 0.3333, 1.0, 0.2574], ["H", 0.1667, 0.1667, 0.2574], ["H", 0.3333, 0.5, 0.2574], ["H", 0.5, 0.8333, 0.2574], ["H", 0.6667, 0.6667, 0.2574], ["H", 0.6667, 0.1667, 0.2574], ["H", 0.8333, 0.5, 0.2574], ["H", 0.0, 0.8333, 0.2574], ["H", 1.0, 0.3333, 0.2574], ["O", 0.1202, 0.4113, 0.7561], ["Be", 0.5061, 0.1946, 0.7935], ["O", 0.7782, 0.1791, 0.8328], ["Be", 0.0218, 0.8969, 0.8816], ["Be", 0.0227, 0.3377, 0.9505], ["O", 0.1975, 0.1095, 0.7556], ["O", 0.6791, 0.8362, 0.639], ["Be", 0.2119, 0.2344, 0.949], ["Be", 0.7604, 0.5103, 0.6544], ["La", 0.5778, 0.1598, 0.855], ["O", 0.0997, 0.5766, 0.7015], ["Be", 0.0849, 0.0004, 0.7753], ["Be", 0.817, 0.0553, 0.8242], ["O", 0.8894, 0.3592, 0.7858], ["Be", 0.1206, 0.6964, 0.8859], ["La", 0.6893, 0.8896, 0.7092], ["O", 0.7497, 0.1376, 0.6917], ["O", 0.4667, 0.31, 0.6806], ["O", 0.5698, 0.4775, 0.7192], ["O", 0.3278, 0.4461, 0.6839], ["O", 0.0203, 0.6016, 0.7601], ["La", 0.9805, 0.3224, 0.8615], ["Be", 0.0637, 0.3957, 0.6506], ["Be", 0.7583, 0.2431, 0.7133], ["O", 0.7661, 0.0543, 0.7899], ["O", 0.9794, 0.5456, 0.8957], ["O", 0.9646, 0.8583, 0.8507], ["Be", 0.8343, 0.7599, 0.7585], ["Be", 0.9546, 0.9701, 0.829], ["Be", 0.0879, 0.7781, 0.7602], ["O", 0.2746, 0.6881, 0.7443], ["Be", 0.7254, 0.65, 0.8941], ["O", 0.3845, 0.6822, 0.963], ["O", 0.3375, 0.7159, 0.8192], ["O", 0.7653, 0.4652, 0.8144], ["Be", 0.1348, 0.1634, 0.8328], ["O", 0.1264, 0.8031, 0.7252], ["O", 0.093, 0.0371, 0.8083], ["O", 0.3987, 0.5557, 0.7642], ["Be", 0.0197, 0.4645, 0.768], ["O", 0.972, 0.1201, 0.8381], ["O", 0.2445, 0.3164, 0.8255], ["O", 0.4167, 0.679, 0.8736], ["O", 0.6541, 0.3689, 0.6379], ["O", 0.7819, 0.885, 0.8258], ["Be", 0.8185, 0.4556, 0.8929], ["La", 0.2126, 0.9121, 0.8229], ["O", 0.4881, 0.2761, 0.7695], ["Be", 0.6886, 0.5424, 0.8065], ["O", 0.9953, 0.8422, 0.7702], ["Be", 0.187, 0.6316, 0.8318], ["La", 0.3526, 0.0653, 0.7369], ["O", 0.5052, 0.9744, 0.9614], ["O", 0.0121, 0.8646, 0.6827], ["Be", 0.7344, 0.7717, 0.9469], ["Be", 0.5613, 0.5354, 0.8505], ["O", 0.8151, 0.7201, 0.9653], ["Be", 0.8288, 0.9344, 0.9019], ["Be", 0.3601, 0.6828, 0.9058], ["O", 0.3515, 0.5316, 0.917], ["Be", 0.9872, 0.787, 0.7116], ["O", 0.5507, 0.5263, 0.8184], ["O", 0.0373, 0.5081, 0.8284], ["O", 0.6499, 0.3162, 0.9572], ["Be", 0.8015, 0.7879, 0.8464], ["Be", 0.3736, 0.5239, 0.8809], ["O", 0.2061, 0.1518, 0.8638], ["O", 0.0024, 0.4797, 0.6393], ["O", 0.4496, 0.4345, 0.8716], ["O", 0.4816, 0.8352, 0.9173], ["O", 0.6755, 0.7005, 0.6846], ["O", 0.1498, 0.8359, 0.9614], ["Be", 0.2919, 0.3249, 0.8576], ["Be", 0.4925, 0.3452, 0.6467], ["O", 0.7493, 0.497, 0.6863], ["La", 0.5681, 0.726, 0.7918], ["Be", 0.9832, 0.2769, 0.743], ["O", 0.0178, 0.4937, 0.9571], ["O", 0.7342, 0.5226, 0.9052], ["Be", 0.6152, 0.0262, 0.7802], ["O", 0.218, 0.246, 0.9165], ["Be", 0.8998, 0.4601, 0.8113], ["Be", 0.399, 0.5637, 0.9484], ["Be", 0.3135, 0.1536, 0.6707], ["O", 0.3776, 0.6619, 0.6403], ["O", 0.8117, 0.6644, 0.6398], ["O", 0.1151, 0.8117, 0.6372], ["Be", 0.3801, 0.7703, 0.8521], ["Be", 0.7056, 0.7169, 0.6533], ["Be", 0.5002, 0.8189, 0.6507], ["La", 0.7432, 0.4481, 0.7547], ["O", 0.6239, 0.1635, 0.7877], ["O", 0.0567, 0.3686, 0.9171], ["Be", 0.0326, 0.0183, 0.6781], ["O", 0.377, 0.1851, 0.6374], ["O", 0.4917, 0.9281, 0.8628], ["O", 0.8416, 0.6968, 0.7266], ["Be", 0.0803, 0.5207, 0.9187], ["La", 0.4964, 0.3451, 0.9243], ["Be", 0.6072, 0.3761, 0.7002], ["Be", 0.1265, 0.6538, 0.7313], ["Be", 0.1856, 0.3073, 0.6746], ["Be", 0.5108, 0.8325, 0.9508], ["O", 0.729, 0.9881, 0.8947], ["Be", 0.2696, 0.5517, 0.7519], ["O", 0.1749, 0.1592, 0.6773], ["O", 0.4853, 0.5015, 0.9606], ["O", 0.2115, 0.6725, 0.9117], ["La", 0.9531, 0.675, 0.9365], ["O", 0.7682, 0.7765, 0.9144], ["O", 0.6589, 0.8425, 0.9606], ["Be", 0.7158, 0.6082, 0.704], ["O", 0.7582, 0.8568, 0.757], ["O", 0.9912, 0.0028, 0.8985], ["Be", 0.1361, 0.1347, 0.8929], ["O", 0.9626, 0.9498, 0.6358], ["O", 0.5051, 0.8969, 0.7662], ["O", 0.4118, 0.1231, 0.8196], ["O", 0.4715, 0.935, 0.6346], ["O", 0.8759, 0.2054, 0.9611], ["Be", 0.843, 0.9839, 0.6467], ["La", 0.2347, 0.7803, 0.6755], ["O", 0.6254, 0.2552, 0.7162], ["O", 0.4788, 0.4786, 0.6372], ["O", 0.152, 0.3193, 0.9638], ["O", 0.2484, 0.8713, 0.7753], ["Be", 0.0128, 0.4213, 0.7017], ["O", 0.2027, 0.7359, 0.857], ["La", 0.3157, 0.3333, 0.7807], ["La", 0.6995, 0.1503, 0.9288], ["La", 0.5632, 0.1221, 0.6656], ["O", 0.8907, 0.0211, 0.6798], ["Be", 0.9905, 0.8286, 0.6497], ["Be", 0.2024, 0.3809, 0.9084], ["O", 0.1884, 0.377, 0.6388], ["Be", 0.3432, 0.8077, 0.7661], ["O", 0.3406, 0.0345, 0.6862], ["O", 0.4949, 0.8621, 0.6828], ["O", 0.0932, 0.8251, 0.8973], ["O", 0.3055, 0.1779, 0.9605], ["La", 0.3186, 0.9273, 0.9253], ["Be", 0.7794, 0.211, 0.7986], ["Be", 0.5669, 0.8879, 0.8876], ["O", 0.4872, 0.1417, 0.9065], ["O", 0.8436, 0.1293, 0.639], ["O", 0.9208, 0.1232, 0.7438], ["O", 0.9014, 0.3449, 0.7263], ["Be", 0.8849, 0.1623, 0.6746], ["O", 0.6964, 0.6615, 0.8629], ["O", 0.7688, 0.3028, 0.8871], ["Be", 0.4472, 0.4303, 0.6968], ["Be", 0.3575, 0.5065, 0.6513], ["Be", 0.8317, 0.0141, 0.7644], ["O", 0.2149, 0.4008, 0.8746], ["O", 0.0294, 0.3159, 0.6804], ["O", 0.729, 0.628, 0.7786]]}, "definitions": "The barrier for holes is the channel's valence edge less the insulator's, and that for electrons is the insulator's conduction edge less the channel's. By our own rule, the glass's valence edge passes over one filled level for every 20 anions, which in oxides usually puts it 0.2 to 0.7 eV under the highest, and with nitrogen can put it further. Its conduction edge passes over up to as many empty levels that are spread over fewer than ten atoms.", "run_times": ["r²SCAN and HSE06 on the channel's crystal (4 atoms): 11 s on 16 vCPUs (Intel Xeon).", "melt, quench and vibrations of the glass with PET-MAD, 6 runs (126 atoms): 3,064 to 4,142 s each on 4 vCPUs (AMD EPYC).", "r²SCAN relaxation of the glass in the DFT code, 6 runs (126 atoms): 111 to 193 s each on 16 vCPUs (AMD EPYC, Intel Xeon).", "levels of the glass in the DFT code, once with HSE06 and twice with dielectric-dependent PBE0, 6 runs (126 atoms): 184 to 277 s each on 16 vCPUs (AMD EPYC, Intel Xeon).", "melt and quench of the insulator on the channel with PET-MAD, 10 runs (324 atoms): 1,222 to 2,664 s each on 16 vCPUs (AMD EPYC, Intel Xeon).", "r²SCAN relaxation of the stack in the DFT code, 10 runs (414 atoms): 381 to 1,903 s each on 16 vCPUs (Intel Xeon)."]}